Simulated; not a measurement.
{"formula": "BaGa2SnSe6", "space_group": "C2/c", "property": "band gap", "method": {"name": "HSE06, without phonons or spin–orbit coupling, but for the values that name the coupling", "program": "dft", "known_error": "In our tests on 150 semiconductors to which it gave 1 to 4 eV, HSE06 missed the measured gap by 0.3 eV on average, and was up to about 1 eV too narrow in ionic ones."}, "notes": ["The change that spin–orbit coupling makes to the gap is from HSE06 made self-consistent with it.", "In our tests on 16 gaps under 4 eV, HSE06 with the coupling was 0.2 eV narrower than measured on average, and it can be 1 eV narrower in an ionic crystal."], "values": {"band_gap_eV": 1.53, "gap_type": "direct", "valence_top_at": "Γ", "conduction_bottom_at": "Γ", "least_direct_gap_eV": 1.53, "band_gap_with_spin_orbit_eV": 1.41, "least_direct_gap_with_spin_orbit_eV": 1.41}, "measured": ["Measured on BaGa2SnSe6 (trigonal, R3): band gap 1.95 eV."], "structure": {"cell": {"a": 13.845, "b": 12.475, "c": 7.22, "beta": 113.2}, "sites": [["Ba", "4e", 0, 0.1745, 0.25], ["Ga", "8f", 0.2157, 0.0868, 0.8129], ["Sn", "4e", 0, 0.6598, 0.25], ["Se", "8f", 0.1002, 0.4133, 0.1117], ["Se", "8f", 0.1313, 0.0348, 0.0278], ["Se", "8f", 0.1564, 0.2654, 0.6842]], "relaxed_in": "r²SCAN+rVV10", "starting_structure": "a calculated one from the Alexandria database"}, "ground_state": {"method": "r²SCAN+rVV10", "program": "dft", "energy_above_hull_meV_per_atom": 91, "band_gap_eV": 1.02, "band_gap_with_spin_orbit_eV": 0.93, "magnetic_order": "none"}, "run_times": {"this_property": ["HSE06 single point with band energies (20 atoms, 36 k-points, bands at 4 k-points): 55 s on 32 vCPUs (Intel Xeon).", "HSE06 single point (20 atoms, 12 k-points): 42 s on 16 vCPUs (Intel Xeon).", "HSE06+SOC single point (20 atoms, 12 k-points): 2.2 min on 32 vCPUs (Intel Xeon).", "Together these used 1.9 vCPU-hours."]}}